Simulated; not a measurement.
{"material": "NiSi₂ on AlP(110)", "family": "semiconductors under one contact", "design": {"semiconductor": "AlP", "face": "(110)", "contact": "NiSi2"}, "name": "NiSi₂ on AlP(110)", "semiconductor": "AlP", "semiconductor_face": "(110)", "contact": "NiSi2", "contact_structure": "fluorite type", "contact_space_group": "Fm-3m", "spin": "none, so any magnetic order is left out", "terminating_element": null, "segregated_element": null, "method": "Periodic cells of alternating semiconductor and contact, each with two interfaces and its own orientation of the contact, which takes the strain. The learned potential PET-MAD chose each cell's endings and arrangement. Our DFT code then relaxed all but the semiconductor's middle in r²SCAN (PAW, 480 eV). A barrier joins r²SCAN's Fermi level to the bulk's HSE06 band edges through the electrostatic potential in that middle, with spin–orbit coupling in the valence edge. It and the interface energy are means of the cell's two interfaces. The interface energy is against the bulk semiconductor and the strained contact, whose strain energy is the learned potential's, at the chemical potentials given, and against the pure element for any added atoms. A relaxation has settled once its forces are under 0.12 eV/Å and the next step promises under 0.03 eV, or once they are under 0.35 eV/Å and two steps have gained under 0.03 eV.", "check_against_measurements": {"summary": "The calculated electron barriers were compared with 84 published values, for cleanly laid metals and a few silicides on 16 semiconductors, and their difference between two semiconductors under one contact was 0.42 eV off (root mean square), or 0.38 eV without two partly finished cases. Diamond, SiC, GaN and ZnO were then set aside, as their barriers had been 0.6 to 1.2 eV off in separate checks of changing the contact, and on the other eleven it was 0.30 eV off, against 0.58 eV for predicting none, with barriers that were 0.16 eV too low on average, and nearly 0.4 eV on ZnS, ZnTe and CdTe. The difference between two contacts on one III–V crystal was worse than predicting none, and so was that between two nitrides or other such compounds on Si or Ge. On Ge, counting a later comparison, six of the seven contacts that were calculated under 0.35 eV measure 0.49 to 0.60. The ordered alloys, InAs, GaSb, AlSb, AlP, BP, BAs, BeTe, CdSe, the polar faces of CdS, compound contacts on any of these but Si and Ge, hole barriers, interface energies and the effect of changing the face are unchecked.", "properties": {"electron barrier": {"bar": "missed, with an error in a change of 0.42 eV, against a bar of 0.40 and 1.50 for predicting no change, once two partly finished cases are counted", "least_change_taken_as_resolved": "0.45 eV"}}, "failed": {"a barrier's change between two contacts on one III–V crystal": "an error in a change of 0.22 eV, against a bar of 0.40 and 0.17 for predicting no change", "a barrier's change between two nitrides or other such compounds on Si or Ge": "an error in a change of 0.36 eV, against a bar of 0.40 and 0.26 for predicting no change"}}, "notes": ["every interface is clean and at 0 K; the search lets the outer 3 to 4 Å of each crystal mix, which for a reactive metal can take up most or all of the contact, as that may be only 11 Å thick", "the search is short and can miss the lowest arrangement, and the barriers have no image lowering or band bending", "the k-mesh is shifted to leave out the zone's centre, so states at a band's very edge aren't sampled; a negative barrier means that the Fermi level lies in the band, and its size is rough", "VASP supplied the band edges' small steps from the k-mesh to the true extrema, and the spin–orbit shift"], "electron_barrier_eV": 0.71, "hole_barrier_eV": 1.54, "hse06_band_gap_eV": 2.26, "interface_energy_J_per_m2": 1.12, "values_are": "means over the cells", "cells_without_a_result": 0, "barrier_standard_error_eV": 0.08, "barrier_standard_error_is": "from these cells' scatter", "chemical_potentials_against_the_elements_eV": {"Al": -0.75, "P": -0.75, "Ni": -0.53, "Si": -0.26}, "cells": [{"contact_face": "(110)", "contact_strains_percent": [1.6, 1.6], "area_angstrom2": 63.5, "formula": "Al42Ni23P42Si40", "electron_barrier_eV": 0.63, "hole_barrier_eV": 1.63, "interface_energy_J_per_m2": 1.13, "rough_electron_barriers_at_the_semiconductors_upper_and_lower_faces_from_the_field_in_its_middle_eV": [0.58, 0.68], "k_mesh": [4, 4, 1], "largest_force_eV_per_angstrom": 0.061, "relaxation_settled": true, "thickest_mixed_layer_angstrom": 0.0, "contact_atoms": 63, "contact_atoms_over_3.6_angstrom_from_the_semiconductors": 45, "structure_from_the_learned_potential": {"lattice_angstrom": [[3.869, 5.472, 0.0], [-7.738, 5.472, 0.0], [4.188, 0.907, 40.381]], "species": ["Ni", "Si", "Ni", "Si", "Ni", "Si", "Si", "Si", "Si", "Si", "Ni", "Ni", "Si", "Ni", "Si", "Ni", "Si", "Si", "P", "Al", "Al", "P", "Al", "P", "P", "P", "Al", "P", "Al", "Al", "Al", "Al", "Al", "P", "P", "P", "Al", "P", "Al", "P", "Al", "P", "Al", "P", "Al", "P", "Al", "P", "Al", "P", "Al", "P", "Al", "P", "Al", "P", "Al", "P", "Al", "P", "Al", "P", "Al", "P", "Al", "P", "Al", "P", "Al", "P", "Al", "P", "Al", "P", "Al", "P", "Al", "P", "P", "P", "P", "Al", "Al", "Al", "Al", "Al", "Al", "P", "P", "P", "P", "P", "Al", "P", "Al", "Al", "Al", "Al", "Al", "P", "P", "P", "Si", "Si", "Si", "Ni", "Ni", "Ni", "Ni", "Si", "Si", "Si", "Si", "Si", "Si", "Si", "Ni", "Ni", "Si", "Ni", "Si", "Si", "Si", "Si", "Si", "Si", "Ni", "Ni", "Ni", "Si", "Si", "Si", "Si", "Si", "Si", "Ni", "Ni", "Ni", "Si", "Si", "Si", "Si", "Si", "Si", "Ni", "Ni", "Ni"], "cartesian_positions_angstrom": [[-3.832, 9.73, -15.653], [0.602, 1.007, -15.544], [-1.306, 2.381, -15.479], [-0.766, 4.69, -15.475], [-2.678, 6.055, -15.46], [-2.021, 8.303, -15.441], [-3.249, 3.762, -15.386], [-4.598, 7.557, -15.399], [1.918, 5.492, -15.276], [0.262, 2.9, -13.78], [2.551, 3.801, -13.733], [-5.876, 6.816, -13.696], [1.195, 7.323, -13.64], [-0.794, 8.821, -13.624], [-2.796, 10.186, -13.622], [0.347, 5.165, -13.592], [-1.462, 6.564, -13.527], [-3.951, 5.681, -13.415], [-3.918, 9.53, -11.69], [-5.859, 8.042, -11.654], [-1.969, 8.187, -11.581], [-3.796, 4.168, -11.6], [-1.849, 2.801, -11.526], [0.069, 4.171, -11.569], [1.96, 6.844, -9.662], [-1.922, 6.84, -9.66], [-3.875, 10.927, -9.734], [-5.816, 6.818, -9.65], [-3.884, 5.508, -9.634], [0.022, 5.508, -9.639], [-5.809, 8.21, -7.725], [-1.934, 8.216, -7.726], [-1.915, 2.736, -7.717], [-3.872, 9.572, -7.779], [-3.856, 4.096, -7.742], [0.007, 4.113, -7.732], [-3.865, 5.471, -5.796], [-1.934, 6.841, -5.807], [-7.737, 5.464, -5.812], [-5.802, 6.833, -5.809], [0.001, 5.479, -5.789], [-1.929, 1.362, -5.802], [-1.935, 8.208, -3.869], [-3.869, 4.104, -3.869], [1.935, 2.736, -3.869], [-3.869, 9.576, -3.869], [-1.935, 2.736, -3.869], [0.0, 4.104, -3.869], [-3.869, 5.472, -1.935], [-1.935, 6.84, -1.935], [-7.738, 5.472, -1.935], [-5.804, 6.84, -1.935], [0.0, 5.472, -1.935], [-1.935, 1.368, -1.935], [-1.935, 8.208, 0.0], [-3.869, 4.104, 0.0], [-5.804, 8.208, 0.0], [-3.869, 9.576, 0.0], [-1.935, 2.736, 0.0], [0.0, 4.104, 0.0], [-3.869, 5.472, 1.935], [-1.935, 6.84, 1.935], [-7.738, 5.472, 1.935], [-5.804, 6.84, 1.935], [0.0, 5.472, 1.935], [-1.935, 1.368, 1.935], [-1.935, 8.208, 3.869], [-3.869, 4.104, 3.869], [-5.804, 8.208, 3.869], [-3.869, 9.576, 3.869], [-1.935, 2.736, 3.869], [0.0, 4.104, 3.869], [-3.869, 5.47, 5.801], [-1.935, 6.838, 5.813], [-7.743, 5.471, 5.798], [-5.806, 6.832, 5.807], [-0.002, 5.472, 5.794], [-1.938, 1.366, 5.81], [-0.004, 4.093, 7.728], [-3.877, 9.566, 7.735], [-3.87, 4.096, 7.742], [-5.809, 8.196, 7.735], [-1.94, 8.206, 7.742], [-1.939, 2.729, 7.739], [-0.014, 5.482, 9.631], [-3.88, 10.928, 9.66], [-3.865, 5.455, 9.673], [-5.806, 6.812, 9.676], [-1.943, 6.841, 9.692], [1.928, 6.829, 9.69], [-0.016, 4.081, 11.538], [-3.872, 9.538, 11.592], [-5.84, 8.214, 11.571], [-3.873, 4.107, 11.635], [-1.95, 2.738, 11.612], [-1.93, 8.197, 11.64], [-3.782, 5.548, 13.504], [-3.94, 10.897, 13.493], [-0.04, 5.301, 13.531], [1.904, 6.813, 13.532], [-5.773, 6.881, 13.553], [-1.85, 6.879, 13.6], [1.751, 2.968, 15.322], [-3.52, 9.314, 15.488], [-0.929, 2.058, 15.51], [-1.602, 8.012, 15.547], [-6.718, 6.107, 15.567], [-2.278, 5.6, 15.619], [-0.107, 4.172, 15.631], [-4.696, 4.683, 15.636], [0.013, 6.404, 15.838], [-1.653, 3.884, 17.264], [-2.878, 7.34, 17.3], [3.534, 5.61, 17.328], [-5.439, 6.539, 17.387], [-0.325, 8.388, 17.408], [1.602, 7.005, 17.405], [-4.785, 8.787, 17.406], [1.038, 4.697, 17.485], [-3.591, 5.14, 17.593], [0.304, 6.504, 19.275], [-4.907, 4.68, 19.326], [1.592, 2.862, 19.256], [-0.967, 1.99, 19.268], [-2.217, 5.622, 19.315], [-3.515, 9.242, 19.266], [-1.609, 7.877, 19.285], [-6.803, 6.065, 19.271], [-0.326, 4.24, 19.328], [-2.946, 7.416, 21.133], [3.504, 5.598, 21.15], [-1.65, 3.77, 21.171], [-0.304, 8.362, 21.152], [-5.489, 6.518, 21.171], [0.979, 4.691, 21.199], [-4.851, 8.789, 21.148], [1.592, 6.967, 21.178], [-3.562, 5.156, 21.162], [1.572, 2.834, 23.055], [0.252, 6.516, 23.065], [-4.902, 4.676, 23.01], [-3.562, 9.254, 23.05], [-0.987, 1.947, 23.068], [-2.216, 5.632, 22.99], [-0.335, 4.208, 23.066], [-1.635, 7.906, 22.97], [-6.804, 6.052, 23.062]]}, "structure_relaxed_in_r2scan": {"lattice_angstrom": [[3.869, 5.472, 0.0], [-7.738, 5.472, 0.0], [4.206, 0.898, 40.378]], "species": ["Ni", "Si", "Ni", "Si", "Ni", "Si", "Si", "Si", "Si", "Si", "Ni", "Ni", "Si", "Ni", "Si", "Ni", "Si", "Si", "P", "Al", "Al", "P", "Al", "P", "P", "P", "Al", "P", "Al", "Al", "Al", "Al", "Al", "P", "P", "P", "Al", "P", "Al", "P", "Al", "P", "Al", "P", "Al", "P", "Al", "P", "Al", "P", "Al", "P", "Al", "P", "Al", "P", "Al", "P", "Al", "P", "Al", "P", "Al", "P", "Al", "P", "Al", "P", "Al", "P", "Al", "P", "Al", "P", "Al", "P", "Al", "P", "P", "P", "P", "Al", "Al", "Al", "Al", "Al", "Al", "P", "P", "P", "P", "P", "Al", "P", "Al", "Al", "Al", "Al", "Al", "P", "P", "P", "Si", "Si", "Si", "Ni", "Ni", "Ni", "Ni", "Si", "Si", "Si", "Si", "Si", "Si", "Si", "Ni", "Ni", "Si", "Ni", "Si", "Si", "Si", "Si", "Si", "Si", "Ni", "Ni", "Ni", "Si", "Si", "Si", "Si", "Si", "Si", "Ni", "Ni", "Ni", "Si", "Si", "Si", "Si", "Si", "Si", "Ni", "Ni", "Ni"], "cartesian_positions_angstrom": [[-3.813, 9.747, -15.692], [0.605, 1.02, -15.572], [-1.287, 2.403, -15.507], [-0.774, 4.709, -15.481], [-2.701, 6.061, -15.472], [-2.021, 8.304, -15.432], [-3.246, 3.762, -15.398], [-4.595, 7.55, -15.438], [1.918, 5.504, -15.288], [0.305, 2.907, -13.813], [2.563, 3.793, -13.785], [-5.865, 6.808, -13.714], [1.208, 7.327, -13.66], [-0.778, 8.811, -13.619], [-2.785, 10.165, -13.655], [0.334, 5.168, -13.588], [-1.488, 6.545, -13.533], [-3.957, 5.677, -13.383], [-3.906, 9.524, -11.701], [-5.845, 8.06, -11.674], [-1.973, 8.173, -11.573], [-3.822, 4.147, -11.567], [-1.863, 2.802, -11.527], [0.07, 4.142, -11.544], [1.953, 6.841, -9.654], [-1.928, 6.83, -9.641], [-3.878, 10.925, -9.747], [-5.823, 6.824, -9.659], [-3.896, 5.505, -9.637], [0.015, 5.5, -9.636], [-5.81, 8.208, -7.742], [-1.938, 8.22, -7.731], [-1.917, 2.736, -7.729], [-3.876, 9.577, -7.777], [-3.86, 4.097, -7.734], [0.006, 4.112, -7.721], [-3.869, 5.474, -5.804], [-1.935, 6.844, -5.801], [-7.738, 5.464, -5.823], [-5.805, 6.838, -5.805], [0.002, 5.479, -5.797], [-1.929, 1.367, -5.798], [-1.935, 8.208, -3.869], [-3.869, 4.104, -3.869], [1.935, 2.736, -3.869], [-3.869, 9.576, -3.869], [-1.935, 2.736, -3.869], [0.0, 4.104, -3.869], [-3.869, 5.472, -1.935], [-1.935, 6.84, -1.935], [-7.738, 5.472, -1.935], [-5.804, 6.84, -1.935], [0.0, 5.472, -1.935], [-1.935, 1.368, -1.935], [-1.935, 8.208, 0.0], [-3.869, 4.104, 0.0], [-5.804, 8.208, 0.0], [-3.869, 9.576, 0.0], [-1.935, 2.736, 0.0], [0.0, 4.104, 0.0], [-3.869, 5.472, 1.935], [-1.935, 6.84, 1.935], [-7.738, 5.472, 1.935], [-5.804, 6.84, 1.935], [0.0, 5.472, 1.935], [-1.935, 1.368, 1.935], [-1.935, 8.208, 3.869], [-3.869, 4.104, 3.869], [-5.804, 8.208, 3.869], [-3.869, 9.576, 3.869], [-1.935, 2.736, 3.869], [0.0, 4.104, 3.869], [-3.87, 5.467, 5.81], [-1.937, 6.84, 5.808], [-7.744, 5.469, 5.804], [-5.806, 6.834, 5.804], [-0.003, 5.47, 5.802], [-1.938, 1.368, 5.808], [-0.002, 4.097, 7.731], [-3.877, 9.57, 7.736], [-3.871, 4.098, 7.746], [-5.808, 8.196, 7.744], [-1.94, 8.204, 7.75], [-1.938, 2.728, 7.752], [-0.01, 5.481, 9.651], [-3.881, 10.935, 9.67], [-3.864, 5.456, 9.69], [-5.805, 6.814, 9.676], [-1.94, 6.842, 9.69], [1.927, 6.838, 9.698], [-0.011, 4.081, 11.545], [-3.875, 9.537, 11.58], [-5.84, 8.206, 11.586], [-3.875, 4.107, 11.638], [-1.945, 2.74, 11.642], [-1.937, 8.197, 11.643], [-3.796, 5.554, 13.518], [-3.942, 10.88, 13.502], [-0.038, 5.302, 13.546], [1.905, 6.814, 13.563], [-5.789, 6.872, 13.549], [-1.838, 6.872, 13.591], [1.749, 2.958, 15.339], [-3.552, 9.307, 15.48], [-0.919, 2.053, 15.544], [-1.604, 8.02, 15.543], [-6.722, 6.12, 15.574], [-2.297, 5.604, 15.608], [-0.112, 4.176, 15.651], [-4.706, 4.697, 15.668], [-0.002, 6.397, 15.879], [-1.655, 3.862, 17.289], [-2.889, 7.35, 17.308], [3.527, 5.603, 17.331], [-5.441, 6.543, 17.396], [-0.316, 8.402, 17.413], [1.597, 7.0, 17.435], [-4.785, 8.783, 17.415], [1.052, 4.686, 17.5], [-3.59, 5.144, 17.611], [0.301, 6.506, 19.307], [-4.916, 4.677, 19.337], [1.576, 2.86, 19.257], [-0.964, 2.009, 19.283], [-2.208, 5.639, 19.318], [-3.506, 9.247, 19.268], [-1.607, 7.883, 19.278], [-6.807, 6.067, 19.264], [-0.331, 4.251, 19.35], [-2.952, 7.418, 21.115], [3.501, 5.603, 21.148], [-1.658, 3.772, 21.178], [-0.286, 8.381, 21.135], [-5.478, 6.531, 21.166], [0.994, 4.705, 21.205], [-4.855, 8.803, 21.13], [1.598, 6.971, 21.192], [-3.561, 5.168, 21.143], [1.584, 2.842, 23.042], [0.244, 6.508, 23.054], [-4.894, 4.682, 22.991], [-3.535, 9.268, 23.014], [-0.966, 1.955, 23.064], [-2.193, 5.652, 22.952], [-0.324, 4.202, 23.068], [-1.626, 7.92, 22.926], [-6.791, 6.065, 23.052]]}}, {"contact_face": "(110)", "contact_strains_percent": [1.6, 1.6], "area_angstrom2": 42.3, "formula": "Al28Ni15P28Si27", "electron_barrier_eV": 0.55, "hole_barrier_eV": 1.71, "interface_energy_J_per_m2": 1.1, "rough_electron_barriers_at_the_semiconductors_upper_and_lower_faces_from_the_field_in_its_middle_eV": [0.48, 0.61], "k_mesh": [4, 4, 1], "largest_force_eV_per_angstrom": 0.078, "relaxation_settled": true, "thickest_mixed_layer_angstrom": 0.0, "contact_atoms": 42, "contact_atoms_over_3.6_angstrom_from_the_semiconductors": 30, "structure_from_the_learned_potential": {"lattice_angstrom": [[3.869, 5.472, 0.0], [-3.869, 5.472, 0.0], [0.339, 3.767, 40.364]], "species": ["Ni", "Si", "Ni", "Si", "Si", "Si", "Si", "Ni", "Ni", "Si", "Ni", "Si", "P", "P", "Al", "Al", "Al", "Al", "P", "P", "P", "P", "Al", "Al", "Al", "Al", "P", "P", "Al", "P", "Al", "P", "Al", "P", "Al", "P", "Al", "P", "Al", "P", "Al", "P", "Al", "P", "Al", "P", "Al", "P", "Al", "P", "Al", "P", "Al", "P", "Al", "P", "P", "P", "Al", "Al", "Al", "Al", "P", "P", "P", "P", "Al", "Al", "Si", "Si", "Ni", "Ni", "Si", "Si", "Si", "Si", "Ni", "Ni", "Si", "Si", "Si", "Si", "Si", "Si", "Ni", "Ni", "Si", "Si", "Si", "Si", "Ni", "Ni", "Si", "Si", "Si", "Si", "Ni", "Ni"], "cartesian_positions_angstrom": [[3.494, 5.402, -17.446], [1.665, 6.86, -17.428], [-0.374, 5.45, -17.39], [1.567, 4.049, -17.403], [-2.373, 6.815, -17.306], [-2.263, 4.083, -17.267], [-0.387, 7.023, -15.673], [1.431, 5.497, -15.557], [1.684, 2.818, -15.55], [-0.222, 9.572, -15.508], [1.62, 8.1, -15.489], [-0.331, 3.868, -15.45], [-1.927, 6.945, -13.661], [1.96, 6.895, -13.581], [0.024, 10.993, -13.533], [0.008, 5.472, -13.441], [-1.891, 8.235, -11.642], [1.913, 8.207, -11.601], [0.022, 9.613, -11.606], [-0.001, 4.065, -11.573], [-1.918, 6.853, -9.705], [1.934, 6.835, -9.675], [0.012, 10.96, -9.66], [0.003, 5.466, -9.652], [-1.924, 8.215, -7.749], [1.935, 8.209, -7.734], [0.009, 9.586, -7.737], [0.003, 4.1, -7.73], [-3.865, 5.477, -5.798], [-1.93, 6.844, -5.816], [0.002, 5.474, -5.797], [1.936, 6.839, -5.806], [1.935, 2.736, -3.869], [0.0, 9.576, -3.869], [1.935, 8.208, -3.869], [0.0, 4.104, -3.869], [-3.869, 5.472, -1.935], [-1.935, 6.84, -1.935], [0.0, 5.472, -1.935], [1.935, 6.84, -1.935], [1.935, 2.736, 0.0], [0.0, 9.576, 0.0], [-1.935, 2.736, 0.0], [0.0, 4.104, 0.0], [-3.869, 5.472, 1.935], [-1.935, 6.84, 1.935], [0.0, 5.472, 1.935], [1.935, 6.84, 1.935], [-1.935, 8.208, 3.869], [0.0, 9.576, 3.869], [-1.935, 2.736, 3.869], [0.0, 4.104, 3.869], [-3.873, 5.471, 5.793], [-1.937, 6.835, 5.811], [-0.003, 5.471, 5.793], [1.932, 6.835, 5.811], [-0.006, 9.565, 7.735], [-0.006, 4.093, 7.734], [1.928, 8.203, 7.734], [-1.941, 8.203, 7.734], [-0.009, 5.482, 9.636], [-0.009, 10.954, 9.637], [1.926, 6.829, 9.68], [-1.944, 6.829, 9.68], [-0.011, 4.059, 11.549], [-0.012, 9.531, 11.551], [-1.946, 8.058, 11.692], [1.923, 8.058, 11.692], [-0.013, 5.217, 13.534], [-0.012, 10.688, 13.537], [1.923, 6.594, 13.699], [-1.945, 6.595, 13.702], [-0.01, 2.268, 13.703], [-0.01, 7.741, 13.707], [1.92, 5.123, 15.427], [-1.948, 5.125, 15.43], [-0.015, 3.797, 15.439], [-0.014, 9.27, 15.446], [1.921, 7.919, 15.533], [-1.948, 7.921, 15.535], [-0.017, 2.385, 17.333], [-0.011, 7.863, 17.344], [-0.012, 10.638, 17.344], [-0.018, 5.166, 17.337], [-1.949, 6.512, 17.374], [1.918, 6.504, 17.369], [1.92, 5.091, 19.208], [-1.948, 5.114, 19.231], [-1.951, 7.901, 19.24], [1.92, 7.883, 19.248], [-0.005, 9.241, 19.228], [-0.026, 3.762, 19.205], [-0.025, 2.351, 21.082], [-0.005, 7.84, 21.108], [-0.018, 10.612, 21.147], [-0.016, 5.128, 21.116], [-1.948, 6.524, 21.101], [1.912, 6.456, 21.082]]}, "structure_relaxed_in_r2scan": {"lattice_angstrom": [[3.869, 5.472, 0.0], [-3.869, 5.472, 0.0], [0.347, 3.759, 40.298]], "species": ["Ni", "Si", "Ni", "Si", "Si", "Si", "Si", "Ni", "Ni", "Si", "Ni", "Si", "P", "P", "Al", "Al", "Al", "Al", "P", "P", "P", "P", "Al", "Al", "Al", "Al", "P", "P", "Al", "P", "Al", "P", "Al", "P", "Al", "P", "Al", "P", "Al", "P", "Al", "P", "Al", "P", "Al", "P", "Al", "P", "Al", "P", "Al", "P", "Al", "P", "Al", "P", "P", "P", "Al", "Al", "Al", "Al", "P", "P", "P", "P", "Al", "Al", "Si", "Si", "Ni", "Ni", "Si", "Si", "Si", "Si", "Ni", "Ni", "Si", "Si", "Si", "Si", "Si", "Si", "Ni", "Ni", "Si", "Si", "Si", "Si", "Ni", "Ni", "Si", "Si", "Si", "Si", "Ni", "Ni"], "cartesian_positions_angstrom": [[3.513, 5.419, -17.465], [1.664, 6.855, -17.41], [-0.374, 5.5, -17.406], [1.557, 4.091, -17.425], [-2.357, 6.822, -17.327], [-2.261, 4.116, -17.273], [-0.421, 7.026, -15.659], [1.401, 5.502, -15.537], [1.653, 2.831, -15.564], [-0.26, 9.563, -15.542], [1.588, 8.129, -15.473], [-0.355, 3.893, -15.467], [-1.913, 6.926, -13.66], [1.952, 6.852, -13.567], [0.038, 10.962, -13.559], [0.006, 5.439, -13.439], [-1.877, 8.231, -11.652], [1.92, 8.191, -11.624], [0.034, 9.606, -11.61], [0.005, 4.045, -11.562], [-1.911, 6.845, -9.709], [1.937, 6.83, -9.681], [0.017, 10.955, -9.675], [0.01, 5.458, -9.662], [-1.922, 8.206, -7.76], [1.937, 8.201, -7.746], [0.01, 9.58, -7.743], [0.005, 4.094, -7.733], [-3.864, 5.472, -5.807], [-1.928, 6.844, -5.812], [0.003, 5.468, -5.805], [1.937, 6.838, -5.804], [1.935, 2.736, -3.869], [0.0, 9.576, -3.869], [1.935, 8.208, -3.869], [0.0, 4.104, -3.869], [-3.869, 5.472, -1.935], [-1.935, 6.84, -1.935], [0.0, 5.472, -1.935], [1.935, 6.84, -1.935], [1.935, 2.736, 0.0], [0.0, 9.576, 0.0], [-1.935, 2.736, 0.0], [0.0, 4.104, 0.0], [-3.869, 5.472, 1.935], [-1.935, 6.84, 1.935], [0.0, 5.472, 1.935], [1.935, 6.84, 1.935], [-1.935, 8.208, 3.869], [0.0, 9.576, 3.869], [-1.935, 2.736, 3.869], [0.0, 4.104, 3.869], [-3.872, 5.475, 5.81], [-1.937, 6.846, 5.813], [-0.003, 5.475, 5.809], [1.932, 6.846, 5.812], [-0.005, 9.584, 7.752], [-0.005, 4.112, 7.751], [1.93, 8.217, 7.752], [-1.94, 8.217, 7.753], [-0.007, 5.506, 9.668], [-0.007, 10.978, 9.669], [1.927, 6.853, 9.68], [-1.942, 6.853, 9.683], [-0.01, 4.068, 11.583], [-0.01, 9.541, 11.587], [-1.945, 8.058, 11.73], [1.924, 8.059, 11.727], [-0.012, 5.231, 13.56], [-0.011, 10.701, 13.566], [1.923, 6.565, 13.733], [-1.945, 6.566, 13.744], [-0.012, 2.238, 13.712], [-0.01, 7.714, 13.717], [1.92, 5.078, 15.433], [-1.944, 5.083, 15.445], [-0.013, 3.783, 15.456], [-0.01, 9.26, 15.466], [1.923, 7.935, 15.535], [-1.945, 7.94, 15.541], [-0.018, 2.344, 17.309], [-0.006, 7.825, 17.326], [-0.008, 10.655, 17.323], [-0.015, 5.181, 17.313], [-1.944, 6.493, 17.384], [1.92, 6.478, 17.363], [1.919, 5.066, 19.183], [-1.944, 5.087, 19.213], [-1.947, 7.918, 19.209], [1.922, 7.894, 19.197], [-0.001, 9.234, 19.187], [-0.025, 3.745, 19.157], [-0.031, 2.329, 21.026], [-0.001, 7.83, 21.064], [-0.016, 10.648, 21.073], [-0.015, 5.158, 21.041], [-1.944, 6.527, 21.066], [1.906, 6.465, 21.021]]}}, {"contact_face": "(100)", "contact_strains_percent": [1.6, -4.2], "area_angstrom2": 84.7, "formula": "Al52Ni38P52Si60", "electron_barrier_eV": 0.86, "hole_barrier_eV": 1.4, "interface_energy_J_per_m2": 1.06, "rough_electron_barriers_at_the_semiconductors_upper_and_lower_faces_from_the_field_in_its_middle_eV": [0.92, 0.8], "k_mesh": [4, 2, 1], "largest_force_eV_per_angstrom": 0.054, "relaxation_settled": true, "thickest_mixed_layer_angstrom": 0.0, "contact_atoms": 98, "contact_atoms_over_3.6_angstrom_from_the_semiconductors": 68, "structure_from_the_learned_potential": {"lattice_angstrom": [[7.738, 0.0, 0.0], [0.0, 10.944, 0.0], [-1.904, 1.868, 39.942]], "species": ["Ni", "Ni", "Ni", "Ni", "Ni", "Ni", "Si", "Si", "Si", "Si", "Si", "Si", "Si", "Si", "Si", "Si", "Si", "Si", "Ni", "Ni", "Ni", "Ni", "Ni", "Ni", "Ni", "P", "Al", "P", "Al", "Al", "Al", "P", "P", "P", "P", "Al", "Al", "P", "P", "Al", "Al", "Al", "Al", "Al", "P", "Al", "P", "P", "P", "Al", "P", "Al", "P", "Al", "P", "Al", "P", "Al", "P", "Al", "P", "Al", "P", "Al", "P", "Al", "P", "Al", "P", "Al", "P", "Al", "P", "Al", "P", "Al", "P", "Al", "P", "Al", "P", "Al", "P", "Al", "P", "Al", "P", "Al", "P", "Al", "P", "Al", "P", "Al", "P", "Al", "P", "Al", "P", "Al", "P", "Al", "P", "Al", "P", "P", "P", "P", "P", "Al", "Al", "Al", "Al", "Al", "Al", "P", "P", "Al", "Al", "P", "P", "P", "Al", "P", "Al", "Al", "Al", "P", "P", "Ni", "Ni", "Ni", "Ni", "Ni", "Ni", "Ni", "Si", "Si", "Si", "Si", "Si", "Si", "Si", "Si", "Si", "Si", "Si", "Si", "Ni", "Ni", "Ni", "Ni", "Ni", "Ni", "Si", "Si", "Si", "Si", "Si", "Si", "Si", "Si", "Si", "Si", "Si", "Si", "Ni", "Ni", "Ni", "Ni", "Ni", "Ni", "Si", "Si", "Si", "Si", "Si", "Si", "Si", "Si", "Si", "Si", "Si", "Si", "Ni", "Ni", "Ni", "Ni", "Ni", "Ni", "Si", "Si", "Si", "Si", "Si", "Si", "Si", "Si", "Si", "Si", "Si", "Si"], "cartesian_positions_angstrom": [[1.901, 1.286, -15.981], [5.761, 1.265, -15.933], [1.919, 4.94, -15.903], [5.756, 4.942, -15.888], [1.894, 8.509, -15.857], [5.759, 8.55, -15.795], [7.712, 4.9, -14.623], [7.71, 1.273, -14.609], [3.834, 4.965, -14.573], [3.825, 1.274, -14.574], [3.805, 8.518, -14.498], [1.882, 10.422, -14.488], [7.719, 8.506, -14.447], [1.908, 3.056, -14.481], [5.778, 3.053, -14.465], [1.899, 6.717, -14.31], [5.779, 6.721, -14.294], [5.763, 10.446, -14.309], [3.755, 10.41, -13.3], [0.015, 10.453, -13.301], [3.837, 3.113, -13.288], [7.724, 3.068, -13.279], [7.717, 6.56, -13.112], [3.835, 6.693, -13.053], [5.723, 10.068, -11.897], [3.847, 4.721, -11.736], [5.779, 3.136, -11.704], [7.728, 4.679, -11.718], [1.929, 3.117, -11.688], [6.045, 7.673, -11.629], [1.647, 7.68, -11.6], [3.81, 8.945, -11.691], [0.061, 9.49, -11.362], [5.79, 1.479, -9.92], [2.014, 1.475, -9.888], [3.911, 10.886, -9.955], [0.033, 11.104, -9.694], [5.821, 6.77, -9.485], [1.902, 6.763, -9.468], [3.864, 5.479, -9.5], [7.728, 5.419, -9.46], [5.781, 2.647, -7.775], [1.978, 2.647, -7.775], [5.812, 8.307, -7.715], [3.873, 9.67, -7.85], [1.927, 8.312, -7.713], [7.738, 9.699, -7.75], [3.878, 4.03, -7.679], [0.008, 3.953, -7.672], [0.001, 0.017, -5.773], [5.813, 6.864, -5.821], [0.005, 5.467, -5.804], [5.794, 1.348, -5.806], [3.87, -0.014, -5.822], [1.937, 6.864, -5.821], [3.875, 5.487, -5.788], [1.947, 1.348, -5.804], [1.935, 2.736, -3.869], [0.0, 9.576, -3.869], [1.935, 8.208, -3.869], [0.0, 4.104, -3.869], [5.804, 2.736, -3.869], [3.869, 9.576, -3.869], [5.804, 8.208, -3.869], [3.869, 4.104, -3.869], [3.869, 5.472, -1.935], [1.935, 1.368, -1.935], [3.869, 10.944, -1.935], [1.935, 6.84, -1.935], [0.0, 5.472, -1.935], [5.804, 1.368, -1.935], [0.0, 10.944, -1.935], [5.804, 6.84, -1.935], [5.804, 8.208, 0.0], [3.869, 4.104, 0.0], [5.804, 2.736, 0.0], [3.869, 9.576, 0.0], [1.935, 8.208, 0.0], [0.0, 4.104, 0.0], [1.935, 2.736, 0.0], [0.0, 9.576, 0.0], [0.0, 0.0, 1.935], [5.804, 6.84, 1.935], [0.0, 5.472, 1.935], [5.804, 1.368, 1.935], [3.869, 0.0, 1.935], [1.935, 6.84, 1.935], [3.869, 5.472, 1.935], [1.935, 1.368, 1.935], [1.935, 2.736, 3.869], [0.0, 9.576, 3.869], [1.935, 8.208, 3.869], [0.0, 4.104, 3.869], [5.804, 2.736, 3.869], [3.869, 9.576, 3.869], [5.804, 8.208, 3.869], [3.869, 4.104, 3.869], [3.866, 5.469, 5.804], [1.93, 1.353, 5.811], [3.861, 0.002, 5.803], [1.932, 6.857, 5.812], [-0.002, 5.47, 5.804], [5.8, 1.343, 5.792], [-0.002, 0.001, 5.803], [5.802, 6.859, 5.814], [-0.006, 3.985, 7.683], [3.862, 3.984, 7.684], [3.858, 9.682, 7.804], [-0.003, 9.682, 7.804], [1.928, 8.301, 7.702], [5.796, 8.309, 7.701], [5.798, 2.632, 7.764], [1.928, 2.635, 7.802], [7.726, 5.447, 9.49], [3.86, 5.447, 9.49], [5.794, 6.763, 9.456], [1.925, 6.76, 9.464], [3.86, 10.962, 9.859], [-0.008, 10.961, 9.861], [5.796, 1.447, 9.858], [1.926, 1.465, 9.932], [3.86, 9.234, 11.583], [5.787, 7.813, 11.535], [7.717, 9.23, 11.585], [1.92, 7.826, 11.538], [5.791, 3.097, 11.662], [1.922, 3.179, 11.707], [3.871, 4.72, 11.741], [7.706, 4.72, 11.741], [7.719, 6.653, 13.112], [3.863, 6.651, 13.113], [3.878, 3.129, 13.341], [7.708, 3.129, 13.341], [3.869, 10.467, 13.391], [7.707, 10.468, 13.391], [5.793, 1.385, 13.438], [1.922, 6.774, 14.3], [5.791, 6.775, 14.314], [1.92, 10.474, 14.505], [1.924, 3.107, 14.505], [5.789, 10.372, 14.559], [3.85, 8.55, 14.537], [-0.003, 8.551, 14.537], [5.794, 3.24, 14.637], [7.726, 4.983, 14.648], [3.862, 4.982, 14.649], [3.796, 1.32, 14.672], [0.05, 1.321, 14.672], [1.925, 8.553, 15.894], [1.926, 4.992, 15.942], [5.795, 8.531, 15.913], [5.796, 5.053, 15.999], [5.796, 1.342, 16.038], [1.925, 1.352, 16.049], [7.736, 8.579, 17.203], [7.741, 4.988, 17.262], [7.723, 1.326, 17.283], [3.854, 8.581, 17.202], [3.851, 4.986, 17.261], [3.869, 1.326, 17.281], [5.795, 10.396, 17.283], [5.796, 6.812, 17.39], [5.795, 3.178, 17.353], [1.926, 10.4, 17.276], [1.925, 6.794, 17.344], [1.926, 3.175, 17.36], [3.853, 6.8, 18.67], [3.868, 3.155, 18.678], [3.864, 10.408, 18.617], [7.74, 6.8, 18.679], [7.724, 3.158, 18.678], [7.73, 10.404, 18.619], [5.794, 6.801, 19.969], [5.796, 3.139, 19.995], [5.797, 10.42, 19.937], [1.932, 6.8, 19.968], [1.929, 3.135, 19.982], [1.929, 10.421, 19.931], [3.861, 8.621, 20.056], [3.863, 4.978, 20.062], [3.864, 1.292, 20.042], [7.733, 8.622, 20.062], [7.731, 4.977, 20.067], [7.729, 1.292, 20.037], [1.936, 4.975, 21.354], [1.928, 1.28, 21.354], [1.938, 8.624, 21.358], [5.792, 4.985, 21.368], [5.797, 1.278, 21.363], [5.789, 8.621, 21.363], [3.857, 4.977, 22.683], [3.863, 1.277, 22.71], [3.862, 8.633, 22.694], [7.74, 4.988, 22.661], [7.732, 1.273, 22.703], [7.734, 8.614, 22.662], [1.934, 6.802, 22.755], [1.936, 3.128, 22.733], [1.933, 10.419, 22.8], [5.797, 6.806, 22.769], [5.787, 3.132, 22.732], [5.785, 10.417, 22.818]]}, "structure_relaxed_in_r2scan": {"lattice_angstrom": [[7.738, 0.0, 0.0], [0.0, 10.944, 0.0], [-1.899, 1.87, 39.971]], "species": ["Ni", "Ni", "Ni", "Ni", "Ni", "Ni", "Si", "Si", "Si", "Si", "Si", "Si", "Si", "Si", "Si", "Si", "Si", "Si", "Ni", "Ni", "Ni", "Ni", "Ni", "Ni", "Ni", "P", "Al", "P", "Al", "Al", "Al", "P", "P", "P", "P", "Al", "Al", "P", "P", "Al", "Al", "Al", "Al", "Al", "P", "Al", "P", "P", "P", "Al", "P", "Al", "P", "Al", "P", "Al", "P", "Al", "P", "Al", "P", "Al", "P", "Al", "P", "Al", "P", "Al", "P", "Al", "P", "Al", "P", "Al", "P", "Al", "P", "Al", "P", "Al", "P", "Al", "P", "Al", "P", "Al", "P", "Al", "P", "Al", "P", "Al", "P", "Al", "P", "Al", "P", "Al", "P", "Al", "P", "Al", "P", "Al", "P", "P", "P", "P", "P", "Al", "Al", "Al", "Al", "Al", "Al", "P", "P", "Al", "Al", "P", "P", "P", "Al", "P", "Al", "Al", "Al", "P", "P", "Ni", "Ni", "Ni", "Ni", "Ni", "Ni", "Ni", "Si", "Si", "Si", "Si", "Si", "Si", "Si", "Si", "Si", "Si", "Si", "Si", "Ni", "Ni", "Ni", "Ni", "Ni", "Ni", "Si", "Si", "Si", "Si", "Si", "Si", "Si", "Si", "Si", "Si", "Si", "Si", "Ni", "Ni", "Ni", "Ni", "Ni", "Ni", "Si", "Si", "Si", "Si", "Si", "Si", "Si", "Si", "Si", "Si", "Si", "Si", "Ni", "Ni", "Ni", "Ni", "Ni", "Ni", "Si", "Si", "Si", "Si", "Si", "Si", "Si", "Si", "Si", "Si", "Si", "Si"], "cartesian_positions_angstrom": [[1.894, 1.284, -16.0], [5.753, 1.273, -15.965], [1.929, 4.958, -15.911], [5.742, 4.947, -15.893], [1.888, 8.507, -15.876], [5.749, 8.54, -15.797], [7.71, 4.887, -14.612], [7.698, 1.27, -14.608], [3.831, 4.964, -14.528], [3.82, 1.273, -14.578], [3.788, 8.505, -14.504], [1.868, 10.422, -14.515], [7.718, 8.498, -14.455], [1.908, 3.059, -14.494], [5.769, 3.049, -14.478], [1.898, 6.725, -14.3], [5.78, 6.723, -14.284], [5.753, 10.453, -14.357], [3.75, 10.389, -13.33], [-0.01, 10.435, -13.317], [3.839, 3.1, -13.283], [7.716, 3.064, -13.282], [7.719, 6.549, -13.107], [3.841, 6.724, -13.02], [5.7, 10.016, -11.92], [3.842, 4.715, -11.738], [5.779, 3.131, -11.721], [7.727, 4.678, -11.713], [1.924, 3.104, -11.712], [6.045, 7.661, -11.639], [1.613, 7.707, -11.605], [3.796, 8.928, -11.699], [0.044, 9.492, -11.346], [5.802, 1.496, -9.912], [2.035, 1.475, -9.896], [3.94, 10.889, -9.96], [0.049, 11.117, -9.696], [5.821, 6.76, -9.489], [1.898, 6.76, -9.481], [3.861, 5.478, -9.506], [7.728, 5.407, -9.461], [5.779, 2.651, -7.781], [1.984, 2.644, -7.787], [5.817, 8.306, -7.734], [3.876, 9.668, -7.86], [1.927, 8.308, -7.73], [7.742, 9.701, -7.754], [3.878, 4.034, -7.677], [0.012, 3.948, -7.666], [0.003, 0.017, -5.778], [5.814, 6.868, -5.823], [0.005, 5.464, -5.812], [5.794, 1.351, -5.804], [3.871, -0.016, -5.829], [1.936, 6.867, -5.821], [3.876, 5.488, -5.796], [1.95, 1.351, -5.803], [1.935, 2.736, -3.869], [0.0, 9.576, -3.869], [1.935, 8.208, -3.869], [0.0, 4.104, -3.869], [5.804, 2.736, -3.869], [3.869, 9.576, -3.869], [5.804, 8.208, -3.869], [3.869, 4.104, -3.869], [3.869, 5.472, -1.935], [1.935, 1.368, -1.935], [3.869, 10.944, -1.935], [1.935, 6.84, -1.935], [0.0, 5.472, -1.935], [5.804, 1.368, -1.935], [0.0, 10.944, -1.935], [5.804, 6.84, -1.935], [5.804, 8.208, 0.0], [3.869, 4.104, 0.0], [5.804, 2.736, 0.0], [3.869, 9.576, 0.0], [1.935, 8.208, 0.0], [0.0, 4.104, 0.0], [1.935, 2.736, 0.0], [0.0, 9.576, 0.0], [0.0, 0.0, 1.935], [5.804, 6.84, 1.935], [0.0, 5.472, 1.935], [5.804, 1.368, 1.935], [3.869, 0.0, 1.935], [1.935, 6.84, 1.935], [3.869, 5.472, 1.935], [1.935, 1.368, 1.935], [1.935, 2.736, 3.869], [0.0, 9.576, 3.869], [1.935, 8.208, 3.869], [0.0, 4.104, 3.869], [5.804, 2.736, 3.869], [3.869, 9.576, 3.869], [5.804, 8.208, 3.869], [3.869, 4.104, 3.869], [3.865, 5.466, 5.811], [1.931, 1.357, 5.812], [3.862, 0.001, 5.805], [1.932, 6.856, 5.813], [-0.002, 5.467, 5.811], [5.801, 1.345, 5.788], [0.001, 0.0, 5.806], [5.801, 6.859, 5.816], [-0.005, 3.986, 7.685], [3.862, 3.984, 7.685], [3.859, 9.674, 7.801], [-0.0, 9.674, 7.804], [1.93, 8.29, 7.717], [5.798, 8.3, 7.718], [5.799, 2.634, 7.764], [1.928, 2.634, 7.813], [7.73, 5.44, 9.501], [3.862, 5.438, 9.5], [5.795, 6.756, 9.475], [1.927, 6.753, 9.48], [3.862, 10.97, 9.84], [-0.008, 10.965, 9.847], [5.798, 1.447, 9.844], [1.926, 1.459, 9.934], [3.862, 9.242, 11.558], [5.786, 7.832, 11.546], [7.723, 9.226, 11.566], [1.931, 7.837, 11.55], [5.794, 3.062, 11.666], [1.925, 3.137, 11.739], [3.878, 4.696, 11.743], [7.709, 4.698, 11.744], [7.731, 6.664, 13.083], [3.857, 6.656, 13.085], [3.87, 3.111, 13.334], [7.719, 3.111, 13.331], [3.871, 10.428, 13.4], [7.715, 10.427, 13.399], [5.794, 1.381, 13.441], [1.926, 6.789, 14.279], [5.793, 6.794, 14.281], [1.924, 10.471, 14.542], [1.925, 3.099, 14.52], [5.793, 10.384, 14.592], [3.852, 8.531, 14.542], [-0.002, 8.532, 14.544], [5.796, 3.232, 14.639], [7.723, 4.971, 14.598], [3.868, 4.97, 14.602], [3.799, 1.302, 14.659], [0.051, 1.302, 14.657], [1.924, 8.542, 15.905], [1.924, 5.013, 15.92], [5.796, 8.529, 15.918], [5.797, 5.068, 15.976], [5.797, 1.342, 16.049], [1.924, 1.348, 16.062], [7.734, 8.578, 17.21], [7.74, 5.004, 17.26], [7.723, 1.333, 17.303], [3.855, 8.579, 17.208], [3.85, 5.001, 17.254], [3.867, 1.334, 17.299], [5.796, 10.398, 17.273], [5.796, 6.816, 17.387], [5.796, 3.187, 17.332], [1.926, 10.397, 17.271], [1.924, 6.795, 17.35], [1.925, 3.186, 17.339], [3.854, 6.803, 18.679], [3.871, 3.178, 18.682], [3.862, 10.405, 18.623], [7.734, 6.808, 18.694], [7.719, 3.178, 18.686], [7.729, 10.401, 18.628], [5.788, 6.809, 19.994], [5.793, 3.16, 20.029], [5.793, 10.419, 19.952], [1.932, 6.81, 19.992], [1.927, 3.146, 20.005], [1.928, 10.419, 19.944], [3.86, 8.624, 20.057], [3.866, 4.992, 20.068], [3.862, 1.298, 20.022], [7.731, 8.628, 20.069], [7.726, 4.99, 20.076], [7.728, 1.298, 20.022], [1.932, 4.984, 21.357], [1.927, 1.281, 21.351], [1.94, 8.63, 21.368], [5.79, 5.008, 21.4], [5.794, 1.282, 21.356], [5.782, 8.629, 21.378], [3.845, 4.988, 22.709], [3.859, 1.277, 22.74], [3.857, 8.637, 22.725], [7.747, 4.998, 22.696], [7.73, 1.276, 22.723], [7.734, 8.619, 22.679], [1.94, 6.806, 22.767], [1.934, 3.136, 22.729], [1.93, 10.422, 22.817], [5.797, 6.824, 22.801], [5.787, 3.137, 22.737], [5.783, 10.425, 22.835]]}}, {"contact_face": "(100)", "contact_strains_percent": [1.6, -4.2], "area_angstrom2": 84.7, "formula": "Al56Ni38P56Si60", "electron_barrier_eV": 0.82, "hole_barrier_eV": 1.44, "interface_energy_J_per_m2": 1.18, "k_mesh": [6, 2, 1], "largest_force_eV_per_angstrom": 0.082, "relaxation_settled": true, "thickest_mixed_layer_angstrom": 0.0, "contact_atoms": 98, "contact_atoms_over_3.6_angstrom_from_the_semiconductors": 60, "structure_from_the_learned_potential": {"lattice_angstrom": [[0.0, 5.472, 0.0], [-15.477, 0.0, 0.0], [2.702, -0.024, 41.689]], "species": ["Ni", "Ni", "Ni", "Ni", "Ni", "Ni", "Si", "Si", "Si", "Si", "Si", "Si", "Si", "Si", "Si", "Si", "Si", "Si", "Ni", "Ni", "Ni", "Ni", "Ni", "Ni", "Ni", "P", "P", "P", "Al", "Al", "Al", "P", "Al", "Al", "Al", "P", "P", "Al", "Al", "P", "P", "P", "P", "P", "P", "Al", "Al", "Al", "Al", "Al", "Al", "Al", "Al", "P", "P", "P", "P", "Al", "P", "Al", "P", "Al", "P", "Al", "P", "Al", "P", "Al", "P", "Al", "P", "Al", "P", "Al", "P", "Al", "P", "Al", "P", "Al", "P", "Al", "P", "Al", "P", "Al", "P", "Al", "P", "Al", "P", "Al", "P", "Al", "P", "Al", "P", "Al", "P", "Al", "P", "Al", "P", "Al", "P", "Al", "P", "Al", "P", "Al", "P", "Al", "P", "P", "P", "P", "P", "Al", "Al", "Al", "Al", "Al", "Al", "P", "Al", "P", "Al", "P", "P", "P", "Al", "P", "Al", "Al", "P", "Al", "P", "Ni", "Ni", "Ni", "Ni", "Ni", "Ni", "Ni", "Si", "Si", "Si", "Si", "Si", "Si", "Si", "Si", "Si", "Si", "Si", "Si", "Ni", "Ni", "Ni", "Ni", "Ni", "Ni", "Si", "Si", "Si", "Si", "Si", "Si", "Si", "Si", "Si", "Si", "Si", "Si", "Ni", "Ni", "Ni", "Ni", "Ni", "Ni", "Si", "Si", "Si", "Si", "Si", "Si", "Si", "Si", "Si", "Si", "Si", "Si", "Ni", "Ni", "Ni", "Ni", "Ni", "Ni", "Si", "Si", "Si", "Si", "Si", "Si", "Si", "Si", "Si", "Si", "Si", "Si"], "cartesian_positions_angstrom": [[-7.482, 3.424, -17.839], [-12.614, 3.325, -17.788], [-15.198, 0.521, -17.792], [-2.314, 3.299, -17.753], [-10.039, 0.567, -17.745], [-4.884, 0.605, -17.73], [-8.749, 2.03, -16.502], [-6.205, 2.041, -16.485], [-1.007, 1.906, -16.463], [-13.927, 1.962, -16.447], [-0.984, 4.595, -16.342], [-11.316, 1.991, -16.326], [-13.937, 4.585, -16.322], [-8.713, 4.749, -16.314], [-3.602, 4.666, -16.31], [-6.235, 4.81, -16.297], [-11.324, 4.626, -16.28], [-3.589, 1.974, -16.242], [-12.676, 0.593, -15.223], [-5.038, 3.372, -15.156], [-2.187, 0.503, -15.116], [-9.9, 3.286, -15.038], [-15.239, 3.19, -15.025], [-7.49, 0.881, -15.021], [-3.516, 2.115, -13.848], [-1.324, 2.024, -13.78], [-13.902, 1.654, -13.746], [-5.737, 1.632, -13.704], [-4.129, 5.199, -13.708], [-11.144, 5.19, -13.676], [-8.474, 4.709, -13.661], [-9.442, 1.513, -13.607], [-0.07, 5.33, -13.642], [-13.569, 2.791, -11.674], [-5.811, 2.7, -11.622], [-3.871, 4.082, -11.632], [-11.562, 4.059, -11.63], [-1.882, 2.792, -11.593], [-9.615, 2.648, -11.518], [0.004, 4.217, -11.553], [-7.735, 4.07, -11.551], [-13.517, 1.408, -9.723], [-5.796, 1.351, -9.682], [-1.936, 1.389, -9.69], [-9.683, 1.31, -9.61], [-11.624, 5.445, -9.69], [-3.856, 5.472, -9.681], [-7.733, 5.474, -9.647], [-15.457, 5.542, -9.627], [-13.534, 2.741, -7.748], [-5.789, 2.729, -7.74], [-1.93, 2.756, -7.74], [-9.677, 2.736, -7.715], [-3.864, 4.11, -7.746], [-11.609, 4.104, -7.74], [-15.466, 4.115, -7.739], [-7.727, 4.084, -7.737], [-11.609, 0.002, -5.799], [-13.541, 1.37, -5.814], [-7.733, -0.005, -5.802], [-9.67, 1.362, -5.795], [-3.864, 0.003, -5.8], [-5.799, 1.365, -5.808], [0.003, 0.002, -5.796], [-1.93, 1.373, -5.814], [-9.673, 2.736, -3.869], [-11.608, 4.104, -3.869], [-5.804, 2.736, -3.869], [-7.738, 4.104, -3.869], [-1.935, 2.736, -3.869], [-3.869, 4.104, -3.869], [-13.542, 2.736, -3.869], [0.0, 4.104, -3.869], [-7.738, 0.0, -1.935], [-9.673, 1.368, -1.935], [-3.869, 0.0, -1.935], [-5.804, 1.368, -1.935], [0.0, 0.0, -1.935], [-1.935, 1.368, -1.935], [-11.608, 0.0, -1.935], [-13.542, 1.368, -1.935], [-5.804, 2.736, 0.0], [-7.738, 4.104, 0.0], [-1.935, 2.736, 0.0], [-3.869, 4.104, 0.0], [-13.542, 2.736, 0.0], [0.0, 4.104, 0.0], [-9.673, 2.736, 0.0], [-11.608, 4.104, 0.0], [-3.869, 0.0, 1.935], [-5.804, 1.368, 1.935], [0.0, 0.0, 1.935], [-1.935, 1.368, 1.935], [-11.608, 0.0, 1.935], [-13.542, 1.368, 1.935], [-7.738, 0.0, 1.935], [-9.673, 1.368, 1.935], [-1.935, 2.736, 3.869], [-3.869, 4.104, 3.869], [-13.542, 2.736, 3.869], [0.0, 4.104, 3.869], [-9.673, 2.736, 3.869], [-11.608, 4.104, 3.869], [-5.804, 2.736, 3.869], [-7.738, 4.104, 3.869], [-0.001, 0.009, 5.801], [-1.942, 1.371, 5.803], [-11.616, -0.012, 5.807], [-13.543, 1.368, 5.809], [-7.734, -0.002, 5.79], [-9.68, 1.349, 5.801], [-3.876, -0.004, 5.809], [-5.799, 1.364, 5.804], [-7.725, 4.036, 7.678], [-11.614, 4.078, 7.746], [-15.472, 4.113, 7.75], [-3.891, 4.133, 7.783], [-1.952, 2.797, 7.692], [-9.678, 2.732, 7.715], [-13.553, 2.728, 7.747], [-5.785, 2.702, 7.757], [-7.791, 5.375, 9.588], [-0.051, 5.515, 9.656], [-9.674, 1.323, 9.616], [-11.596, 5.42, 9.693], [-1.936, 1.47, 9.616], [-3.838, 5.512, 9.735], [-5.842, 1.312, 9.695], [-13.535, 1.33, 9.692], [-7.962, 4.232, 11.674], [-1.867, 2.572, 11.713], [-11.664, 4.341, 11.77], [-8.931, 1.953, 11.729], [-6.261, 2.437, 11.744], [-3.499, 4.38, 11.806], [-13.278, 2.443, 11.771], [-0.599, 4.737, 11.841], [-13.882, 4.832, 11.915], [-9.903, 3.606, 13.085], [-2.16, 0.436, 13.088], [-7.496, 0.534, 13.1], [-15.215, 3.221, 13.178], [-12.356, 0.617, 13.219], [-4.715, 3.309, 13.285], [-13.806, 4.691, 14.304], [-6.066, 1.869, 14.342], [-11.159, 2.056, 14.358], [-13.794, 1.912, 14.369], [-8.682, 1.997, 14.379], [-6.078, 4.708, 14.388], [-3.458, 1.831, 14.39], [-0.935, 1.838, 14.406], [-3.464, 4.675, 14.515], [-0.912, 4.624, 14.53], [-11.188, 4.76, 14.55], [-8.643, 4.751, 14.569], [-12.51, 3.32, 15.793], [-7.353, 3.283, 15.808], [-15.079, 0.543, 15.816], [-4.779, 0.567, 15.854], [-2.192, 3.235, 15.861], [-9.912, 0.668, 15.905], [-3.489, 1.912, 17.17], [-0.882, 1.901, 17.16], [-0.894, 4.64, 17.164], [-13.792, 4.664, 17.147], [-8.62, 1.978, 17.207], [-6.06, 1.945, 17.159], [-6.062, 4.662, 17.137], [-3.476, 4.648, 17.166], [-13.791, 1.936, 17.126], [-11.237, 1.982, 17.17], [-11.223, 4.703, 17.159], [-8.632, 4.693, 17.166], [-4.772, 3.314, 18.532], [-2.181, 0.548, 18.522], [-9.938, 3.342, 18.53], [-7.335, 0.562, 18.532], [-15.076, 3.287, 18.521], [-12.515, 0.572, 18.526], [-3.474, 4.675, 19.887], [-0.89, 4.658, 19.875], [-0.893, 1.925, 19.88], [-13.799, 1.922, 19.877], [-8.635, 4.683, 19.888], [-6.051, 4.681, 19.887], [-6.055, 1.946, 19.865], [-3.466, 1.946, 19.859], [-13.795, 4.661, 19.872], [-11.224, 4.682, 19.893], [-11.216, 1.939, 19.866], [-8.64, 1.945, 19.865], [-4.754, 0.605, 21.224], [-2.175, 3.307, 21.227], [-9.919, 0.578, 21.223], [-7.356, 3.298, 21.22], [-15.091, 0.55, 21.232], [-12.509, 3.283, 21.232], [-3.468, 1.966, 22.594], [-0.897, 1.925, 22.604], [-0.898, 4.669, 22.626], [-13.806, 4.636, 22.593], [-8.627, 1.924, 22.616], [-6.06, 1.954, 22.586], [-6.069, 4.71, 22.546], [-3.454, 4.715, 22.582], [-13.794, 1.901, 22.59], [-11.214, 1.91, 22.587], [-11.201, 4.646, 22.584], [-8.63, 4.68, 22.592]]}, "structure_relaxed_in_r2scan": {"lattice_angstrom": [[0.0, 5.472, 0.0], [-15.477, 0.0, 0.0], [2.694, -0.019, 41.791]], "species": ["Ni", "Ni", "Ni", "Ni", "Ni", "Ni", "Si", "Si", "Si", "Si", "Si", "Si", "Si", "Si", "Si", "Si", "Si", "Si", "Ni", "Ni", "Ni", "Ni", "Ni", "Ni", "Ni", "P", "P", "P", "Al", "Al", "Al", "P", "Al", "Al", "Al", "P", "P", "Al", "Al", "P", "P", "P", "P", "P", "P", "Al", "Al", "Al", "Al", "Al", "Al", "Al", "Al", "P", "P", "P", "P", "Al", "P", "Al", "P", "Al", "P", "Al", "P", "Al", "P", "Al", "P", "Al", "P", "Al", "P", "Al", "P", "Al", "P", "Al", "P", "Al", "P", "Al", "P", "Al", "P", "Al", "P", "Al", "P", "Al", "P", "Al", "P", "Al", "P", "Al", "P", "Al", "P", "Al", "P", "Al", "P", "Al", "P", "Al", "P", "Al", "P", "Al", "P", "Al", "P", "P", "P", "P", "P", "Al", "Al", "Al", "Al", "Al", "Al", "P", "Al", "P", "Al", "P", "P", "P", "Al", "P", "Al", "Al", "P", "Al", "P", "Ni", "Ni", "Ni", "Ni", "Ni", "Ni", "Ni", "Si", "Si", "Si", "Si", "Si", "Si", "Si", "Si", "Si", "Si", "Si", "Si", "Ni", "Ni", "Ni", "Ni", "Ni", "Ni", "Si", "Si", "Si", "Si", "Si", "Si", "Si", "Si", "Si", "Si", "Si", "Si", "Ni", "Ni", "Ni", "Ni", "Ni", "Ni", "Si", "Si", "Si", "Si", "Si", "Si", "Si", "Si", "Si", "Si", "Si", "Si", "Ni", "Ni", "Ni", "Ni", "Ni", "Ni", "Si", "Si", "Si", "Si", "Si", "Si", "Si", "Si", "Si", "Si", "Si", "Si"], "cartesian_positions_angstrom": [[-7.495, 3.416, -17.892], [-12.62, 3.323, -17.823], [-15.209, 0.52, -17.842], [-2.319, 3.296, -17.821], [-10.045, 0.541, -17.75], [-4.887, 0.606, -17.751], [-8.75, 2.029, -16.504], [-6.214, 2.057, -16.484], [-1.021, 1.9, -16.491], [-13.926, 1.954, -16.456], [-0.987, 4.58, -16.394], [-11.333, 1.966, -16.333], [-13.945, 4.581, -16.368], [-8.709, 4.735, -16.301], [-3.593, 4.664, -16.344], [-6.257, 4.814, -16.297], [-11.342, 4.612, -16.266], [-3.578, 1.974, -16.273], [-12.717, 0.566, -15.193], [-5.01, 3.394, -15.185], [-2.161, 0.474, -15.134], [-9.917, 3.268, -15.033], [-15.261, 3.173, -15.05], [-7.494, 0.906, -15.0], [-3.511, 2.079, -13.906], [-1.336, 1.996, -13.758], [-13.908, 1.719, -13.729], [-5.728, 1.678, -13.701], [-4.153, 5.204, -13.711], [-11.143, 5.162, -13.657], [-8.474, 4.691, -13.677], [-9.456, 1.479, -13.592], [0.001, 5.342, -13.661], [-13.579, 2.801, -11.647], [-5.834, 2.712, -11.613], [-3.884, 4.075, -11.626], [-11.571, 4.051, -11.607], [-1.862, 2.809, -11.588], [-9.637, 2.638, -11.528], [0.015, 4.239, -11.557], [-7.76, 4.065, -11.548], [-13.517, 1.411, -9.708], [-5.801, 1.347, -9.684], [-1.938, 1.398, -9.693], [-9.693, 1.317, -9.605], [-11.626, 5.445, -9.685], [-3.855, 5.473, -9.696], [-7.747, 5.476, -9.655], [-15.456, 5.551, -9.632], [-13.535, 2.745, -7.747], [-5.792, 2.727, -7.749], [-1.935, 2.757, -7.747], [-9.679, 2.737, -7.717], [-3.868, 4.116, -7.749], [-11.61, 4.109, -7.731], [-15.471, 4.119, -7.74], [-7.73, 4.088, -7.737], [-11.611, 0.006, -5.801], [-13.545, 1.374, -5.81], [-7.733, -0.004, -5.807], [-9.671, 1.364, -5.792], [-3.866, 0.003, -5.806], [-5.8, 1.369, -5.806], [0.001, 0.002, -5.801], [-1.932, 1.376, -5.814], [-9.673, 2.736, -3.869], [-11.608, 4.104, -3.869], [-5.804, 2.736, -3.869], [-7.738, 4.104, -3.869], [-1.935, 2.736, -3.869], [-3.869, 4.104, -3.869], [-13.542, 2.736, -3.869], [0.0, 4.104, -3.869], [-7.738, 0.0, -1.935], [-9.673, 1.368, -1.935], [-3.869, 0.0, -1.935], [-5.804, 1.368, -1.935], [0.0, 0.0, -1.935], [-1.935, 1.368, -1.935], [-11.608, 0.0, -1.935], [-13.542, 1.368, -1.935], [-5.804, 2.736, 0.0], [-7.738, 4.104, 0.0], [-1.935, 2.736, 0.0], [-3.869, 4.104, 0.0], [-13.542, 2.736, 0.0], [0.0, 4.104, 0.0], [-9.673, 2.736, 0.0], [-11.608, 4.104, 0.0], [-3.869, 0.0, 1.935], [-5.804, 1.368, 1.935], [0.0, 0.0, 1.935], [-1.935, 1.368, 1.935], [-11.608, 0.0, 1.935], [-13.542, 1.368, 1.935], [-7.738, 0.0, 1.935], [-9.673, 1.368, 1.935], [-1.935, 2.736, 3.869], [-3.869, 4.104, 3.869], [-13.542, 2.736, 3.869], [0.0, 4.104, 3.869], [-9.673, 2.736, 3.869], [-11.608, 4.104, 3.869], [-5.804, 2.736, 3.869], [-7.738, 4.104, 3.869], [0.003, 0.012, 5.801], [-1.94, 1.372, 5.798], [-11.618, -0.012, 5.808], [-13.543, 1.374, 5.806], [-7.734, 0.003, 5.788], [-9.682, 1.349, 5.796], [-3.877, 0.001, 5.804], [-5.8, 1.366, 5.794], [-7.719, 4.043, 7.664], [-11.609, 4.074, 7.737], [-15.473, 4.122, 7.744], [-3.892, 4.136, 7.761], [-1.954, 2.804, 7.687], [-9.664, 2.732, 7.713], [-13.554, 2.728, 7.751], [-5.784, 2.703, 7.744], [-7.771, 5.364, 9.584], [-0.072, 5.534, 9.634], [-9.649, 1.315, 9.6], [-11.575, 5.435, 9.665], [-1.946, 1.492, 9.609], [-3.828, 5.528, 9.695], [-5.836, 1.303, 9.657], [-13.525, 1.323, 9.676], [-7.949, 4.198, 11.641], [-1.929, 2.593, 11.711], [-11.672, 4.389, 11.744], [-8.929, 1.934, 11.725], [-6.26, 2.414, 11.704], [-3.491, 4.448, 11.774], [-13.251, 2.452, 11.755], [-0.588, 4.718, 11.802], [-13.89, 4.801, 11.947], [-9.902, 3.624, 13.04], [-2.137, 0.423, 13.091], [-7.477, 0.518, 13.074], [-15.238, 3.196, 13.171], [-12.384, 0.64, 13.221], [-4.674, 3.283, 13.23], [-13.817, 4.692, 14.308], [-6.05, 1.858, 14.303], [-11.137, 2.058, 14.331], [-13.803, 1.911, 14.375], [-8.685, 1.983, 14.341], [-6.06, 4.684, 14.364], [-3.448, 1.829, 14.406], [-0.93, 1.827, 14.431], [-3.468, 4.67, 14.492], [-0.897, 4.621, 14.526], [-11.18, 4.777, 14.518], [-8.643, 4.747, 14.537], [-12.507, 3.323, 15.78], [-7.346, 3.26, 15.779], [-15.073, 0.543, 15.851], [-4.772, 0.568, 15.854], [-2.184, 3.238, 15.874], [-9.898, 0.662, 15.922], [-3.502, 1.926, 17.18], [-0.876, 1.904, 17.176], [-0.893, 4.641, 17.173], [-13.777, 4.665, 17.156], [-8.609, 1.973, 17.217], [-6.062, 1.937, 17.158], [-6.065, 4.652, 17.116], [-3.485, 4.644, 17.165], [-13.78, 1.937, 17.13], [-11.238, 1.972, 17.176], [-11.224, 4.717, 17.154], [-8.62, 4.68, 17.149], [-4.787, 3.324, 18.552], [-2.194, 0.549, 18.529], [-9.94, 3.353, 18.527], [-7.322, 0.541, 18.552], [-15.06, 3.289, 18.538], [-12.516, 0.571, 18.573], [-3.489, 4.686, 19.916], [-0.892, 4.657, 19.889], [-0.897, 1.928, 19.899], [-13.803, 1.922, 19.925], [-8.638, 4.676, 19.915], [-6.056, 4.675, 19.938], [-6.058, 1.94, 19.898], [-3.48, 1.943, 19.886], [-13.798, 4.663, 19.915], [-11.216, 4.679, 19.927], [-11.207, 1.95, 19.896], [-8.641, 1.94, 19.874], [-4.756, 0.616, 21.284], [-2.181, 3.307, 21.24], [-9.909, 0.588, 21.26], [-7.374, 3.276, 21.261], [-15.113, 0.552, 21.275], [-12.501, 3.284, 21.284], [-3.473, 1.982, 22.662], [-0.92, 1.928, 22.66], [-0.917, 4.673, 22.686], [-13.82, 4.638, 22.642], [-8.632, 1.915, 22.702], [-6.077, 1.942, 22.668], [-6.087, 4.708, 22.598], [-3.46, 4.707, 22.64], [-13.804, 1.904, 22.645], [-11.212, 1.906, 22.654], [-11.195, 4.663, 22.638], [-8.635, 4.672, 22.659]]}}], "notes_on_the_results": {"notes": ["the chemical potentials given are in the middle of the range that the two crystals allow; the search could add or remove atoms at those, as if from a reservoir, and the interface energy includes what that gained; had the two crystals been their only source, with pure elements left over, the same cells would give about 1.4 J/m², or less if those elements reacted in turn"]}, "run_times": ["structure search with the learned potential PET-MAD, 4 runs (98 to 210 atoms): 541 to 1,061 s each on 16 vCPUs (AMD EPYC).", "r²SCAN relaxation in our DFT code, 4 runs (98 to 210 atoms): 47 to 181 s each on 16 vCPUs (AMD EPYC, Intel Xeon).", "r²SCAN single point in our DFT code (147 atoms): 1,878 s on 16 vCPUs (Intel Xeon).", "r²SCAN single point in our DFT code, 3 runs (98 to 210 atoms): 44 to 669 s each on 16 vCPUs (AMD EPYC, Intel Xeon)."]}